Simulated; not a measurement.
{"formula": "Y5AgS4", "space_group": "C2/m", "property": "Bader charges", "method": {"name": "r²SCAN, with Bader's analysis of the density", "program": "our DFT code", "known_error": "In our tests on over 100 crystals, our DFT code's and VASP's mean charges of an element differed by 0.01 e in the median, and by about 0.3 e at most, in perchlorates, where our DFT code's match a calculation with all the electrons."}, "notes": ["Sites are numbered by element in the order of the structure's list, and are given only where an element's atoms differ by 0.05 e or more.", "A Bader charge is not an oxidation state: in a salt it's usually smaller, and in an alloy it also counts how the atoms share the space.", "Our own script averages the atoms' charges, and gives any maximum of the density on a bond between two like atoms of a non-metal or metalloid to those atoms.", "Electrons between the atoms, as in an electride, count as an atom's unless the density has a maximum there."], "structure": {"cell": {"a": 13.263, "b": 3.918, "c": 9.837, "beta": 120.11}, "sites": [["Ag", "2a", 0, 0, 0], ["Y", "2c", 0, 0, 0.5], ["Y", "4i", 0.2016, 0, 0.3055], ["Y", "4i", 0.3932, 0, 0.1066], ["S", "4i", 0.2009, 0, 0.794], ["S", "4i", 0.3999, 0, 0.5957]], "relaxed_in": "r²SCAN", "starting_structure": "a calculated one from the Alexandria database"}, "values": {"mean_charges_e": {"Ag": -1.9, "Y": 1.73, "S": -1.69}, "charges_of_unlike_sites_e": {"Y1": 1.77, "Y2": 1.74, "Y3": 1.69}, "mean_basin_volumes_Å3": {"Ag": 33.3, "Y": 15.6, "S": 27.4}}, "ground_state": {"method": "r²SCAN", "program": "our DFT code", "energy_above_hull_meV_per_atom": 35, "magnetic_order": "none"}, "run_times": {"this_property": ["Our DFT code, r²SCAN single point with Bader charges (10 atoms, 432 k-points): 12 s on 16 vCPUs (AMD EPYC)."]}}